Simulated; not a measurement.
{"formula": "Al4C2SeS", "space_group": "I-4", "property": "quasiparticle band gap", "method": {"name": "G₀W₀ from r²SCAN, without phonons or spin–orbit coupling, but for the values that name the coupling", "program": "dft", "known_error": "In our tests on 44 semiconductors without heavy atoms, none an oxide, G₀W₀ from r²SCAN missed the measured band gap by 0.15 eV on average, and was more often too wide."}, "notes": ["For the gap with spin–orbit coupling, each band edge is moved as the coupling moves it in r²SCAN.", "The DFT code gives the quasiparticle levels, and our own scripts extrapolate them in plane waves and k-points and interpolate them onto a denser mesh of k-points.", "Coordinates of k are in the reciprocal axes of the conventional cell."], "caution": "Some of these results are doubtful; see the notes after them.", "values": {"band_gap_eV": 2.72, "gap_type": "direct, or nearly so", "valence_top_at": "Γ", "conduction_bottom_at": "Γ", "least_direct_gap_eV": 2.72, "numerical_error_eV": 0.07, "quasiparticle_weight_at_valence_top": 0.78, "quasiparticle_weight_at_conduction_bottom": 0.82, "gap_between_the_same_states_in_r²SCAN_eV": 1.87, "gap_between_the_same_states_with_bare_exchange_eV": 7.9, "band_gap_with_spin_orbit_eV": 2.69, "least_direct_gap_with_spin_orbit_eV": 2.69}, "structure": {"cell": {"a": 5.099, "c": 9.741}, "sites": [["Al", "8g", 0.1685, 0.2448, 0.1273], ["C", "2a", 0, 0, 0], ["C", "2c", 0, 0.5, 0.25], ["Se", "2b", 0, 0, 0.5], ["S", "2d", 0, 0.5, 0.75]], "relaxed_in": "r²SCAN", "starting_structure": "a calculated one from the Open Quantum Materials Database"}, "ground_state": {"method": "r²SCAN", "program": "dft", "energy_above_hull_meV_per_atom": 8, "band_gap_eV": 1.87, "magnetic_order": "none"}, "notes_on_the_results": {"notes": ["Other k-points, in another valley or along a flat band, lie so near an edge in energy that whether the gap is direct is too close to tell. Taken at face value, the valence band is 0.03 eV lower at a point near k = (0.17, 0.17, 0) than at Γ.", "On 128 k-points, with the screening and the empty bands cut off at 100 eV, G₀W₀'s gap is an unconverged 2.38 eV. Extrapolating the mesh, from 64 and 128 points, changes that by 0.00 eV. Extrapolating the basis, by runs with harder PAW files and cutoffs of up to 260 eV on a coarser mesh, and by a remainder that is fitted to higher cutoffs in small cells, changes it by +0.34 eV. The numerical error is about ±0.07 eV, mostly from the basis."]}, "run_times": {"this_property": ["G₀W₀@r²SCAN quasiparticle energies with their ground state, 6 runs (8 atoms): from 8 s (2×2×2 k-mesh, 309 bands, 100 eV screening cutoff) to 33 s (2×2×2 k-mesh, 1,242 bands, 260 eV screening cutoff) on 4 vCPUs (AMD EPYC), summing to 1.8 min.", "G₀W₀@r²SCAN quasiparticle energies with their ground state (8 atoms, 128 k-points, 309 bands, 100 eV screening cutoff): 22 s on 16 vCPUs (AMD EPYC).", "r²SCAN single point with band energies (8 atoms, 75 k-points, bands at 21 k-points): 13 s on 4 vCPUs (AMD EPYC).", "r²SCAN+SOC single point with band energies (8 atoms, 75 k-points, with a search for the band edges over many further k-points): 13 s on 16 vCPUs (AMD EPYC).", "Together these used 17 vCPU-minutes."]}}